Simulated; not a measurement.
{"formula": "Li3Ta12O31", "space_group": "Pm", "property": "surface energy and work function", "of": {"face": "(0 0 1)", "terminations": ["O, with Ta2O3 at 1.23 Å beneath it as cut", "O, with LiTaO2 at 0.48 Å and O at 1.60 Å beneath it as cut"]}, "method": {"name": "r²SCAN on a slab", "program": "dft", "known_error": "In our r²SCAN tests, work functions were 0.2 eV too low on average and up to 0.7 (37 faces of 16 crystals), and five elements' mean surface energies within 21% of measurement; compounds' are untested."}, "notes": ["The surface stress is rough: in our test on one face of a metal, it went from 0.8 to 1.9 N/m with the mesh and the thickness.", "The cut breaks 11.5 Ta–O (1.92 to 2.11 Å) and 2.9 Li–O (2.13 Å) bonds per nm², for the two new faces together.", "The slab's two sides differ, so its energy and stress are their means, and any pair of numbers is in the order of the terminations.", "The slab is bare and stoichiometric. A learned potential (PET-OMat) chose its cut and starting positions, from which r²SCAN relaxed it, with its middle held. A reconstruction may have been missed, and no other thickness was tried.", "The values leave out spin–orbit coupling."], "caution": "Some of these results are doubtful; see the notes after them.", "values": {"mean_surface_energy_J_per_m2": 0.97, "work_function_eV": [5.3, 5.03], "mean_tensile_surface_stress_averaged_over_directions_N_per_m": 3.1, "outer_atoms_move_out_from_slab_middle_A": [{"O": -0.02}, {"O": 0.89}]}, "structure": {"cell": {"a": 8.974, "b": 3.874, "c": 16.893, "beta": 90.07}, "sites": [["Li", "1a", 0, 0, 0], ["Li", "1a", 0.0017, 0, 0.2299], ["Li", "1a", 0.3082, 0, 0.5029], ["Ta", "1b", 0.112, 0.5, 0.1146], ["Ta", "1b", 0.2027, 0.5, 0.6176], ["Ta", "1b", 0.3413, 0.5, 0.3054], ["Ta", "1b", 0.3431, 0.5, 0.923], ["Ta", "1b", 0.4766, 0.5, 0.114], ["Ta", "1b", 0.5514, 0.5, 0.4946], ["Ta", "1b", 0.5537, 0.5, 0.7327], ["Ta", "1b", 0.7576, 0.5, 0.2346], ["Ta", "1b", 0.758, 0.5, 0.9953], ["Ta", "1b", 0.8398, 0.5, 0.6141], ["Ta", "1b", 0.9689, 0.5, 0.4246], ["Ta", "1b", 0.9702, 0.5, 0.8072], ["O", "1a", 0.0947, 0, 0.1143], ["O", "1a", 0.2092, 0, 0.608], ["O", "1a", 0.3278, 0, 0.2984], ["O", "1a", 0.3429, 0, 0.9258], ["O", "1a", 0.4712, 0, 0.1133], ["O", "1a", 0.5323, 0, 0.4998], ["O", "1a", 0.7827, 0, 0.2303], ["O", "1a", 0.7823, 0, 0.9997], ["O", "1a", 0.8377, 0, 0.617], ["O", "1a", 0.9776, 0, 0.8023], ["O", "1a", 0.9833, 0, 0.4286], ["O", "1b", 0.0241, 0.5, 0.5416], ["O", "1b", 0.0274, 0.5, 0.6896], ["O", "1b", 0.1527, 0.5, 0.8701], ["O", "1b", 0.1561, 0.5, 0.3647], ["O", "1b", 0.2864, 0.5, 0.0391], ["O", "1b", 0.288, 0.5, 0.1869], ["O", "1b", 0.3352, 0.5, 0.5256], ["O", "1b", 0.353, 0.5, 0.6976], ["O", "1b", 0.4891, 0.5, 0.3865], ["O", "1b", 0.4933, 0.5, 0.8381], ["O", "1b", 0.5423, 0.5, 0.2338], ["O", "1b", 0.5428, 0.5, 0.9943], ["O", "1b", 0.6065, 0.5, 0.6163], ["O", "1b", 0.7055, 0.5, 0.1148], ["O", "1b", 0.7687, 0.5, 0.7346], ["O", "1b", 0.7693, 0.5, 0.4962], ["O", "1b", 0.8216, 0.5, 0.3426], ["O", "1b", 0.8211, 0.5, 0.8874], ["O", "1b", 0.9788, 0.5, 0.0252], ["O", "1b", 0.9794, 0.5, 0.204]], "relaxed_in": "r²SCAN", "starting_structure": "a calculated one from the Alexandria database", "slab": {"atoms": 46, "thickness_A": 16.9, "surface_cell": {"a": 3.87, "b": 8.97, "gamma": 90.0}}}, "ground_state": {"method": "r²SCAN", "program": "dft", "energy_above_hull_meV_per_atom": 61, "magnetic_order": "none"}, "notes_on_the_results": {"notes": ["Relaxing moves Li atoms by up to 2.4 Å, so the values are of a face that has rearranged, and may no longer end as it was cut.", "Another cut of this face gives 1.0 J/m², as the mean of its two sides."]}, "run_times": {"this_property": ["The learned potential PET-OMat, first guess at the structure, which DFT may not use (46 atoms): 21 s on 4 vCPUs (AMD EPYC).", "The learned potential PET-OMat, screening and relaxations of candidate slabs, 4 runs: from 3.9 min (at most 112 atoms, 1 face) to 14 min (at most 200 atoms, 7 faces) on 16 vCPUs (AMD EPYC), summing to 36 min.", "r²SCAN relaxation in a fixed cell, 4 runs (cell with vacuum): from 70 s (46 atoms, 50 k-points, 7 steps) to 7.2 min (92 atoms, 30 k-points, 7 steps) on 16 vCPUs, summing to 13 min.", "r²SCAN single point, 7 runs: from 69 s (46 atoms, 98 k-points, cell with vacuum) to 4.7 min (92 atoms, 56 k-points, cell with vacuum) on 16 vCPUs, summing to 17 min.", "Together these used 18 vCPU-hours.", "These runs were for 4 cuts of its faces together."]}}